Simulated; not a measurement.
{"formula": "AgCd2GaS4", "space_group": "I-42m", "property": "point defect", "of": {"defect": "Si on Ga's site"}, "method": {"name": "HSE06 supercell at one k-point, with the atoms held where r²SCAN left them after a search in PBEsol, and corrected for its size", "program": "VASP 6.6.1, with our DFT code for the band gap and the permittivities, and pydefect 0.10.1 for the correction"}, "notes": ["Charges from +1 to −1 were calculated, in a supercell of 48 atoms whose images lie 10.7 Å apart. There, at one mean-value k-point, away from Γ, VASP relaxed eleven defect structures with PBEsol, and then, with r²SCAN, the best at each charge that the defect held. A relaxation stops, often at its first step in the second functional, once it is predicted to gain under 4 meV more in the first or 8 meV in the second, and that gain is counted. One that runs out of steps may have up to 50 meV left. The size correction (after Kumagai and Oba) uses a static permittivity of 9.0 to 9.2 by axis.", "Only the nearest neighbours are listed, so longer bonds may be left out.", "A shallow level's depth isn't the hybrid's own, since the model takes its mass and permittivity from the study in r²SCAN.", "The remaining notes are on the crystal's structure and ground state.", "r²SCAN puts Cu's and Ag's filled d levels too high, so such a compound's gap is typically 0.6 to 1.1 eV too narrow, and can close."], "caution": "Some of these results are doubtful; see the notes after them.", "structure": {"cell": {"a": 5.829, "c": 11.036}, "sites": [["Ag", "2a", 0, 0, 0], ["Cd", "4d", 0, 0.5, 0.25], ["Ga", "2b", 0, 0, 0.5], ["S", "8i", 0.2292, 0.2292, 0.3834]], "relaxed_in": "r²SCAN", "starting_structure": "a calculated one from the Alexandria database"}, "values": {"host_band_gap_eV": 2.1, "stable_charges": [1, 0], "transition_levels": [{"charges": "+1/0", "above_valence_band_eV": 2.07, "below_conduction_band_eV": 0.03, "kind": "shallow donor"}]}, "ground_state": {"method": "r²SCAN", "program": "our DFT code", "energy_above_hull_meV_per_atom": 1, "magnetic_order": "none"}, "notes_on_the_results": {"notes": ["VASP then ran HSE06 on two of the defect's structures and on the perfect cell, with the atoms held. Those are the states that were stable in r²SCAN or might become so, and the hybrid hasn't tested any other charge. The valence-band top is the perfect cell's highest level, moved by r²SCAN's step from its k-point to the true top, and the gap of 2.1 eV is HSE06's by our DFT code.", "As the Fermi level rises through the gap, the defect's charge goes from +1 to 0. (+1/0) is shallow: no deeper state of its electron was found, and a hydrogen-like model with a calculated band mass of 0.18 free-electron masses binds it by roughly 0.029 eV. No negative state was found to be stable in the gap.", "Counting from the valence-band top, the study from r²SCAN's energies, in the same gap, has (+1/0) shallow, about 0.029 eV from the conduction-band bottom by a hydrogen-like model.", "At a charge of +1, it has 4 S at 2.14 Å, where Ga had 4 S at 2.29 Å.", "In HSE06 some of the charge is in a band at a charge of 0, so that state is left out.", "These further numbers aren't settled. A state at a charge of 0 isn't counted, since some of the charge is in a band. If it is counted, then by HSE06's own states, at +1 and 0, (+1/0) lies 0.62 eV inside the conduction band. The energy of so spread an electron depends on the cell. At its one k-point, the perfect crystal's lowest empty level lies 0.99 eV above the conduction-band bottom, and the electron gains up to 0.12 eV by exchange with itself.", "Another form of this crystal is 2 meV per atom lower, so this one may be unstable to a distortion that this supercell can't hold."], "on_the_method": {"known_error": "Twenty donors' levels were 0.13 eV from measured ones on average, but the eight deeper than 0.1 eV were 0.3 off and the worst 1.2."}}, "run_times": {"this_property": ["Our DFT code, r²SCAN single point (8 atoms, 75 k-points): 6 s on 4 vCPUs (AMD EPYC).", "Our DFT code, HSE06 single point with band energies (8 atoms, 75 k-points, bands at 2 k-points): 48 s on 16 vCPUs (AMD EPYC).", "Our DFT code, r²SCAN single point with band energies (8 atoms, 5×5×5 k-mesh, bands at 4 k-points): 8 s on 4 vCPUs (AMD EPYC).", "Our DFT code, r²SCAN DFPT Γ-point phonons, permittivity and Born charges with their ground state (8 atoms, 147 k-points, further k-points of its own for the field's response): 43 s on 16 vCPUs (AMD EPYC).", "pydefect, finite-size charge corrections, 11 runs: 2 s each on 4 vCPUs (AMD EPYC), summing to 22 s.", "Its runs, timed or not, include those on the perfect crystal, and the semilocal search for the defect's structures."]}}